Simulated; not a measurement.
{"formula": "Li2La2Rh4B", "space_group": "I4/mmm", "property": "relaxed structure and formation energy", "method": {"name": "r²SCAN", "program": "dft", "known_error": "On alloys and other crystals with few anions or none in our tests, it missed measured formation enthalpies by 0.05 eV per atom and volumes by 1.5% on average. Its competing phases and elements may have used any of our builds. Put on one zero, their energies agreed within 0.13 meV per atom in nine of ten, but about one magnetic run in fifty ended in another state."}, "notes": ["A learned potential took the relaxation's first steps, and DFT finished it. No distortion of lower symmetry was looked for, except any that an order of spins or orbitals brings, so the crystal may be unstable against one.", "The hull is built from a list of measured and predicted phases of these elements, in the same method. Most of those were relaxed by a learned potential and then loosely by DFT, which in a few left the potential's cell as it was.", "In our tests the cohesive energies of 22 transition metals missed by 0.4 eV per atom on average, and a compound carries its elements' errors in proportion.", "The states at the Fermi level are averaged over about 0.1 eV.", "Our list of phases has no other structure of this formula, so none was compared."], "values": {"formation_energy_eV_per_atom": -0.607, "energy_above_hull_meV_per_atom": 0, "cohesive_energy_eV_per_atom": 4.94, "band_gap_eV": 0.0, "states_at_fermi_level_per_eV_per_atom": 0.21, "unenhanced_sommerfeld_coefficient_mJ_per_K2_per_mol_of_atoms": 0.49, "density_g_per_cm3": 7.96, "volume_Å3_per_atom": 16.55, "magnetic_order": "none", "dimensions_of_bonding": 3, "is_polar": false, "nearest_neighbours_Å": {"Rh–B": 2.08, "Li–B": 2.4, "La–Rh": 2.95}, "neighbours": {"Li": "1 B at 2.40 Å, 4 Rh at 2.75 Å and 4 La at 3.06 Å", "La": "8 Rh at 2.95 Å and 4 Li at 3.06 Å [cuboctahedron]", "Rh": "1 B at 2.08 Å, 2 Li at 2.75 Å, 4 Rh (2 at 2.94 and 2 at 3.13 Å) and 4 La at 2.95 Å", "B": "4 Rh at 2.08 Å and 2 Li at 2.40 Å [BRh₄Li₂ octahedron, uneven bonds]"}, "shortest_distances_of_other_pairs_Å": {"Li–Li": 3.26}, "lowest_mixture_of_other_formulas": [{"formula": "Li5Rh6B4", "space_group": "P4/mmm", "share_of_atoms": 0.417, "formation_energy_eV_per_atom": -0.511, "structure_is_from": "our own calculations"}, {"formula": "LaRh", "space_group": "P6_3/mmc", "share_of_atoms": 0.333, "formation_energy_eV_per_atom": -0.812, "structure_is_from": "Alexandria"}, {"formula": "LaRh2", "space_group": "Fd-3m", "share_of_atoms": 0.167, "formation_energy_eV_per_atom": -0.731, "structure_is_from": "the Materials Project"}, {"formula": "Li", "share_of_atoms": 0.083}], "energy_above_that_mixture_meV_per_atom": -2}, "structure": {"cell": {"a": 6.077, "c": 8.065}, "sites": [["Li", "4e", 0, 0, 0.2978], ["La", "4d", 0, 0.5, 0.25], ["Rh", "8h", 0.2421, 0.2421, 0], ["B", "2a", 0, 0, 0]], "relaxed_in": "r²SCAN", "before_relaxation": {"source": "a calculated one from the Alexandria database", "space_group": "I4/mmm", "cell": {"a": 6.088, "c": 8.142}, "sites": [["Li", "4e", 0, 0, 0.2923], ["La", "4d", 0, 0.5, 0.25], ["Rh", "8h", 0.2437, 0.2437, 0], ["B", "2a", 0, 0, 0]]}}, "notes_on_the_results": {"notes": ["The formation energy is relative to bcc Li, double hcp La, fcc Rh and α-rhombohedral B.", "The relaxed crystal is itself among the listed phases, one from Alexandria.", "No lower state came from starting with parallel spins."]}, "run_times": {"relaxation_and_ground_state": ["The learned potential PET-MAD, first guess at the structure, which DFT may not use (9 atoms): 9 s on 4 vCPUs (AMD EPYC).", "r²SCAN single point, 5 runs (9 atoms): from 11 s (192 k-points, light settings) to 22 s (600 k-points) on 4 vCPUs (Intel Xeon), summing to 88 s.", "r²SCAN relaxation (9 atoms, 7×7×7 k-mesh, 6 steps): 10 s on 16 vCPUs (Intel Xeon).", "r²SCAN single point with band energies (9 atoms, 7×7×7 k-mesh, bands at 145 k-points): 10 s on 16 vCPUs (Intel Xeon).", "Together these used 12 vCPU-minutes."]}}